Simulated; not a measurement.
{"formula": "Ag2O3", "space_group": "Fdd2", "property": "core-level shift in X-ray photoemission", "of": {"line": "Ag 3d", "reference": "silver, in space group 225"}, "method": {"name": "r²SCAN without spin–orbit coupling, with a core electron taken out of one atom in a supercell of 50 atoms, and the valence electrons relaxed (ΔSCF). Our own script subtracts the reference crystal's result", "program": "VASP 6.6.1, with our DFT code and pydefect 0.10.1 for a charged supercell's images", "known_error": "In our tests on 16 lines of oxides with a gap, 11 shifts were 0.4 to 1.5 eV above the measured ones, by 1.1 on average, and the others, which were Ti's and those of the narrow-gap Bi₂O₂Se, were up to 0.8 below them."}, "notes": ["The hole leaves the supercell charged. The screening part includes a correction of +0.21 eV for its periodic images, with the electrons' permittivity of 8.4 to 13.5 that our DFT code gives in r²SCAN.", "Counted from the valence band's top, as the known error's measurements of such crystals are too, a shift tells as much of that top as of the atom's charge. Counted from the Fermi level, as most spectra are, the line would lie higher by up to that top's real distance from the conduction band. The top is r²SCAN's, whose error differs between kinds of state, so a small shift between two crystals with unlike tops may be the functional's.", "A positive shift is a higher binding energy than the reference's. The initial-state part is from the level's depth in the ground state, and the screening part is positive where the hole is screened less well than in the reference. Satellites, vibrations and surfaces are left out.", "The level's depth is from the crystal's own cell, and the screening part from two runs of the supercell with the same settings, with the hole and without. There the hole's atom is a species of its own, and the others may have softer PAW files.", "The reference was calculated at its measured structure.", "The remaining notes are on the crystal's structure and ground state.", "In our tests on oxides and fluorides of Cu or Ag that is beyond divalent, the gap in r²SCAN was typically 45 to 65% narrower than HSE06's, which may itself be too wide."], "structure": {"cell": {"a": 10.495, "b": 12.902, "c": 3.695}, "sites": [["Ag", "16b", 0.1175, 0.2035, 0], ["O", "8a", 0, 0, 0.0864], ["O", "16b", 0.0173, 0.3323, 0.1199]], "relaxed_in": "r²SCAN", "starting_structure": "a measured one from the Crystallography Open Database"}, "values": {"binding_energy_from_the_valence_band_top_eV": 367.7, "binding_energy_shift_eV": -0.6, "initial_state_part_eV": -0.34, "screening_part_eV": -0.26, "counted_from": "the valence band's top", "reference_counted_from": "the Fermi level"}, "ground_state": {"method": "r²SCAN", "program": "our DFT code", "energy_above_hull_meV_per_atom": 86, "magnetic_order": "none"}, "run_times": {"this_property": ["Our DFT code, r²SCAN DFPT permittivity and Born charges with their ground state (10 atoms, 375 k-points, 375-point k-mesh for the density and further k-points of its own for the field's response): 19 s on 16 vCPUs (AMD EPYC).", "pydefect, image-charge correction: 2 s on 4 vCPUs (AMD EPYC).", "Its runs, timed or not, include those on its reference."]}}